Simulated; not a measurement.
{"formula": "Tl4Ta2S11", "space_group": "P-1", "property": "a calculation that gave no result", "of": "relaxed structure and ground state", "method": {"name": "r²SCAN", "program": "ABINIT 10.8.3", "in_general": "The crystal is relaxed with density functional theory in ABINIT, a plane-wave PAW code, using r²SCAN, a meta-GGA functional, with spin. DFT starts from a learned potential's guess (PET-MAD or PET-OMat) where that lies near the starting structure, and from the starting structure too where the guess goes far. A few collinear magnetic orders are tried wherever a moment survives, and the relaxation keeps the starting symmetry unless such an order lowers it. All this is at 0 K, for perfectly ordered crystals, without zero-point energy, spin–orbit coupling, a Hubbard U or long-range dispersion forces. ABINIT's PAW files are the JTH set, which was made with PBE."}, "notes": ["Its times may leave out other runs that it had begun."], "structure": {"relaxed_in": null, "starting_structure": "a measured one from the Crystallography Open Database", "before_relaxation": {"space_group": "P-1", "cell": {"a": 7.837, "b": 8.902, "c": 13.176, "alpha": 72.69, "beta": 88.74, "gamma": 85.67}, "sites": [["Tl", "2i", 0.0016, 0.2809, 0.382], ["Tl", "2i", 0.249, 0.5836, 0.9148], ["Tl", "2i", 0.2805, 0.0342, 0.9317], ["Tl", "2i", 0.4362, 0.2377, 0.5264], ["Ta", "2i", 0.1626, 0.8912, 0.3095], ["Ta", "2i", 0.3792, 0.6347, 0.1955], ["S", "2i", 0.027, 0.3195, 0.6167], ["S", "2i", 0.0966, 0.9327, 0.7501], ["S", "2i", 0.104, 0.5601, 0.1519], ["S", "2i", 0.107, 0.8018, 0.13], ["S", "2i", 0.1286, 0.1423, 0.1677], ["S", "2i", 0.2274, 0.9607, 0.4554], ["S", "2i", 0.2299, 0.5995, 0.3903], ["S", "2i", 0.3858, 0.5087, 0.6865], ["S", "2i", 0.4588, 0.3504, 0.2578], ["S", "2i", 0.4595, 0.8722, 0.243], ["S", "2i", 0.4888, 0.2976, 0.967]]}}, "notes_on_the_results": {"notes": ["Our own script stopped ABINIT's run of band energies, because its log had been silent for 30 minutes. But ABINIT logs only the first k-point of such a run, so it was probably still working. That is listed as an error, though the stop was ours."]}, "run_times": {"this_calculation": ["The learned potential PET-MAD, first guess at the structure, which DFT may not use (34 atoms): 15 s on 4 vCPUs (Intel Xeon).", "ABINIT, r²SCAN single point (34 atoms, 8 k-points, spin-polarised, light settings): 19 min on 16 vCPUs (Intel Xeon).", "The learned potential PET-OMat, finite-difference Hessian to precondition DFT's relaxation, 2 runs (34 atoms): 12 to 16 s each on 4 vCPUs.", "ABINIT, r²SCAN relaxation, 2 runs (34 atoms): 74 min (24 k-points, 3 steps) and 1.9 h (8 k-points, 5 steps) on 16 vCPUs (Intel Xeon).", "ABINIT, r²SCAN single point with band energies, unfinished, 2 runs (34 atoms): 47 min (18 k-points) and 49 min (24 k-points) on 16 vCPUs (AMD EPYC).", "Together these used 81 vCPU-hours."]}}